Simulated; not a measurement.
{"formula": "FeCl2", "space_group": "R-3m", "property": "the electronic and static permittivities, Born charges and optical vibrations at Γ", "method": {"name": "the dielectric response, starting from the crystal as relaxed in HSE06", "program": "our DFT code", "run_in": "HSE06", "as_run": ["Our DFT code calculated the response to a field and the vibrations at Γ by perturbation theory in HSE06, for the relaxed crystal, in its magnetic order and averaged over that order's domains. The force constants come from a coarser k-mesh than usual, on which soft polar vibrations come out too soft."], "by_quantity": ["birefringence: HSE06, of the electrons alone, at long wavelengths; in size", "refractive index: HSE06, of the electrons alone, at long wavelengths"], "in_general": "Perturbation theory gives the electronic permittivity and, except in most magnets, the Born charges. Where it can't take the ground state's functional, another stands in. Harmonic vibrations give the ions' part. Against measurements, r²SCAN's electronic permittivity was typically 5% off (HSE06's 2%), at worst 31% high or 66% low, and the top frequency 3%. Across 120 crystals, r²SCAN's static permittivity was typically 4% off below 20, and 21% above. Our DFT code gives the electrons' response and force constants. A repeat uses VASP. Our own scripts take slopes where runs give only forces or Berry phases, impose symmetry and sum rules, find the modes, and apply Gonze and Lee's formulas."}, "caution": "Some of these results are doubtful; see the notes after them.", "values": {"electronic_permittivity": 2.94, "static_permittivity": 5.6, "refractive_index": 1.713, "birefringence": 0.256, "lowest_optical_vibration_at_Γ_in_cm⁻¹": 135, "highest_vibration_at_Γ_without_the_longitudinal_shift_in_cm⁻¹": 264, "highest_vibration_at_Γ_with_the_longitudinal_shift_in_cm⁻¹": 286}, "structure": {"cell": {"a": 3.612, "c": 19.899}, "sites": [["Fe", "3a", 0, 0, 0], ["Cl", "6c", 0, 0, 0.2647]], "relaxed_in": "HSE06", "starting_structure": "a calculated one from the Materials Project"}, "notes_on_the_results": {"notes": ["Our DFT code calculated the response to a field and the vibrations at Γ by perturbation theory in HSE06, for the relaxed crystal, in its magnetic order and averaged over that order's domains. The force constants come from a coarser k-mesh than usual, on which soft polar vibrations come out too soft.", "Electronic permittivity ε∞, with the ions held: 3.22 in the plane of a and b and 2.37 along c, with a mean of 2.94. Well below the gap and above the vibrations, the mean gives a refractive index of 1.713, and the birefringence is 0.256, with the lower index for a field along c.", "Born charges in e, as means over directions: Fe +2.05 (principal values +1.15, +2.50 and +2.50), Cl −1.02 (principal values −1.25, −1.25 and −0.58).", "Static permittivity, with the ions free and the cell held: 7.00 in the plane of a and b and 2.77 along c, with a mean of 5.59. Of the 2.66 that the ions add to the mean, 2.52 comes from the vibration at 186 cm⁻¹ (kinetic energy 56% Fe and 44% Cl). The polar vibrations' mean frequency, weighted by what each adds and taken over inverse squares, is 189 cm⁻¹.", "Optical vibrations at Γ, without the longitudinal shift, in cm⁻¹: 135 (×2), 186* (×2), 235, 264*. Those marked * are infrared-active. The lowest one's kinetic energy is 100% Cl, and the highest one's 56% Fe and 44% Cl. With the field that a long polar wave brings, the highest frequency in any direction is 286 cm⁻¹."]}, "run_times": {"this_calculation": ["Our DFT code, HSE06 DFPT Γ-point phonons with their ground state (12 atoms, 20 k-points, spin-polarised): 64 min on 32 vCPUs (AMD EPYC).", "Our DFT code, HSE06 single point (12 atoms, 36 k-points, spin-polarised): 3.8 min on 16 vCPUs (AMD EPYC).", "Our DFT code, HSE06 DFPT permittivity and Born charges with their ground state (12 atoms, 36 k-points, spin-polarised): 26 min on 32 vCPUs (Intel Xeon).", "Together these used 49 vCPU-hours."]}}